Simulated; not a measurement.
{"formula": "Ag2Hg7P8I6", "space_group": "C2/m", "property": "Bader charges", "method": {"name": "r²SCAN+rVV10, with Bader's analysis of the density", "program": "our DFT code", "known_error": "In our tests on over 100 crystals, our DFT code's and VASP's mean charges of an element differed by 0.01 e in the median, and by about 0.3 e at most, in perchlorates, where our DFT code's match a calculation with all the electrons."}, "notes": ["Sites are numbered by element in the order of the structure's list, and are given only where an element's atoms differ by 0.05 e or more.", "A Bader charge is not an oxidation state: in a salt it's usually smaller, and in an alloy it also counts how the atoms share the space.", "Our own script averages the atoms' charges, and gives any maximum of the density on a bond between two like atoms of a non-metal or metalloid to those atoms.", "The values leave out spin–orbit coupling.", "The remaining notes are on the crystal's structure and ground state.", "r²SCAN+rVV10 puts Cu's and Ag's filled d levels too high, so such a compound's gap is typically 0.6 to 1.1 eV too narrow, and can close."], "values": {"mean_charges_e": {"Ag": 0.37, "Hg": 0.33, "P": -0.05, "I": -0.43}, "charges_of_unlike_sites_e": {"Hg1": 0.39, "Hg2": 0.33, "Hg3": 0.32}, "mean_basin_volumes_Å3": {"Ag": 19.5, "Hg": 24.4, "P": 19.7, "I": 38.2}}, "structure": {"cell": {"a": 13.153, "b": 11.06, "c": 8.396, "beta": 102.2}, "sites": [["Ag", "4e", 0.25, 0.25, 0], ["Hg", "2c", 0, 0, 0.5], ["Hg", "4i", 0.2713, 0, 0.3702], ["Hg", "8j", 0.0486, 0.3183, 0.2652], ["P", "4i", 0.0852, 0, 0.2433], ["P", "4i", 0.4377, 0, 0.566], ["P", "8j", 0.0795, 0.1581, 0.0792], ["I", "4i", 0.3538, 0, 0.0342], ["I", "8j", 0.162, 0.1978, 0.6491]], "relaxed_in": "r²SCAN+rVV10", "starting_structure": "a measured one from the Crystallography Open Database"}, "ground_state": {"method": "r²SCAN+rVV10", "program": "our DFT code", "energy_above_hull_meV_per_atom": 0, "magnetic_order": "none"}, "run_times": {"this_property": ["Our DFT code, r²SCAN+rVV10 single point with Bader charges (23 atoms, 75 k-points): 27 s on 16 vCPUs (AMD EPYC)."]}}